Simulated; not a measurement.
{"property": "capture of carriers at a defect's level", "host": "bixbyite In₂O₃", "formula": "In2O3", "space_group": "Ia-3", "defect": "N on a site of O next to Si on a site of In", "symbol": "N_O–Si_In", "level": "(+3/+2)", "lies_on": "site 2 of In's 2 kinds (6 O at a mean 2.19 Å in the crystal)", "method": "Every value is calculated by DFT, and not measured, in our plane-wave PAW DFT code. Each is under its method's name: the screened hybrid HSE06; DD-r²SCAN, which is r²SCAN with a share of 1/ε∞ = 0.232 of unscreened exact exchange; the middle-range hybrid HISS; or plain r²SCAN, whose gap is too narrow. The cell has 160 sites, on r²SCAN's lattice, with one mean-value k-point and smooth cutoffs centred on 510 eV (HSE06 and HISS) and 540 eV (DD-r²SCAN and r²SCAN). Each charge's start came from a search of many sites, shapes and spins in r²SCAN and HSE06, on an earlier build. HSE06 relaxed those starts. To find two states that a downhill path joins, one charge's structure is then given the other charge and relaxed. Each method relaxed both states at those spins, and followed each along the line through the minima, with closed shells kept unpolarised. Lower electronic states were searched for at both minima's structures, and not at the other points. The points take a looser SCF tolerance than the default, which moved a test's energy by under 0.2 meV. Where the carrier leaves its orbital on the defect, the difference of the two curves is extended as a straight line. Levels have Kumagai and Oba's correction (Phys. Rev. B 89, 195205), and count from that method's own band edges. The ions beyond the cell are added, as a second vibration that a point charge displaces, to the relaxation energies, Huang–Rhys factors, light, barriers and cross-sections. Cross-sections follow Alkauskas, Yan and Van de Walle (Phys. Rev. B 90, 075202), on each method's anharmonic curves. All take HSE06's electron–phonon coupling with the bands within 26 meV of the edge, uncorrected for the cell's charge, and a point charge's Sommerfeld factor at HSE06's harmonic mean mass. That analysis is by our own code. There is no spin–orbit coupling, dispersion term, vibrational entropy or narrowing of the gap by vibrations.", "lab_check": {"result": "This kind missed most of the marks that were set before it was compared with measurements. Only its levels passed. The figures are HSE06's, mostly for Si, Ge and GaN, and no gate oxide or silicon nitride was checked.", "levels": "Passed in HSE06 and DD-r²SCAN, and missed in the other two. 55 of 57 were found, and missed by 0.13 eV on average (10% of the gap), and by up to 0.67. DD-r²SCAN's missed by 0.13, HISS's by 0.18 and r²SCAN's by 0.28. Differences within a host missed by 0.14 eV, which is 90% of their mean size, though those over 0.2 eV had the right sign in 93% of pairs. The only three in oxides (Ga₂O₃ and ZnO) were all about 0.4 eV too shallow (34 to 71% of their depth). HSE06's gaps of GaN and AlN are 8% too narrow, and the other hybrids' 5 to 16% too wide. Oxides' gaps may be further off.", "relaxation_energies": "Missed. 20 were too large by 0.17 eV on average (53% of the measured mean), as an offset and not a factor, and the other hybrids' were larger still. In GaN about 0.07 eV of that comes from how the measured ones are defined. Changes within a host were good to 28%, and those over 0.1 eV had the right sign in 96% of pairs. Ten phonon energies were 37% too low, largely as they leave out the ions beyond the cell.", "light": "Missed. All 16 energies were too low, by 0.45 eV on average (17%; DD-r²SCAN's missed by 12% and HISS's by 11%) and by up to 1.3 in ZnO, though changes over 0.2 eV within a host all had the right sign. Ten widths in GaN were within 11% on average, but their order was unreliable.", "cross_sections": "Missed badly. 30 of 44 got a value. The 16 that release under three times their relaxation energy were off by a median factor of 10, and by up to 10⁵. The other 14 were off by a median factor of about 6,000, and by up to 10¹⁰ or more, nearly all too low, as were all 7 at attractive centres.", "barriers": "Missed. The cross-sections' own had a value for only 11, which missed by 0.02 eV on average, or as much as their size. Of the 16 classical barriers on the curves, 8 were under 0.1 eV, and the rest were 0.12 to 2.3 eV. So a high barrier or a small cross-section here doesn't show that the real capture is slow."}, "known_error": "A random sample, of 69 levels of 25 defects, was repeated in HSE06 in a cell about twice as large, at one k-point. In gaps over 2 eV the levels moved by 0.3% of the gap on average, the relaxation energies by 1.5% of their mean and the barriers by 5% of theirs. In narrower gaps those were 1.3%, 7% and 27%, the last mostly in a few cases. Cross-sections typically moved under twofold, but at worst by over 10⁵ (in Ge). By the later, fuller set of those repeats, about one in nine distances between the minima, and one in seven Huang–Rhys factors, moved by 10% or more. Searching 26 crossings in all coordinates changed their barriers by about 20% of their mean, and lowered 5 by over 0.1 eV. In a small cell, VASP's HSE06 repeated 172 sums of the two relaxation energies to 0.3% of their mean in the wider gaps, and to 0.5% in the narrower. In one more it ended in another electronic state, and was 55% higher. A barrier that rests on an extended curve is rough. Searching 61 defects again, with three times the random moves, found a lower state at 7 of their 183 stable charges (4%).", "definitions": "Q is the mass-weighted distance along the straight line from the higher charge's minimum (x = 0) to the lower's (x = 1). A charge's relaxation energy is its energy at the other's structure above its own minimum. Its phonon energy is from the cell's curvature along Q about that minimum, and its Huang–Rhys factor counts the phonons in its relaxation. A barrier on the curves is the least classical energy at which the two states meet, with the carrier at its band's edge. Tunnelling or a crossing off the line can make a real activation energy far lower, and a repulsive centre's field adds to it. Marcus's is (released − λ)²/4λ, for the mean relaxation energy λ, where the two are within twofold. A capture is inverted if it releases more than the final charge's relaxation energy. Light's energies are vertical ones, between the level and that band's edge. They're given where they lie in the gap and both charges keep the carrier on the defect, and don't show that it glows. A width is at half height, for a Gaussian. It takes one vibration along the line for all those in the cell, and so is narrower than they would give wherever soft and stiff ones both take part. A cross-section is for direct capture by many phonons alone, into one final structure, and is the coefficient over √(3kT/m), with the density-of-states mass. It leaves out capture through excited or hydrogen-like states, other vibrations, Auger capture and light, so a real one can be far larger. The carrier is taken to be in its band, though many oxides trap holes by themselves. A host's atom between the sites, with an empty site beside it, has sometimes just swung aside by about 1 Å, with its bonds whole. A small v is a vacancy.", "notes_with_values_in_HSE06_unless_they_name_another_method": ["In this host HSE06 traps a hole with no defect, about 0.12 eV from its band's edge. So a defect binds one only by as much as its level is deeper than that.", "Some of these results are doubtful; see the notes after them."], "band_gap_eV": {"HSE06": 2.6, "DD-r²SCAN": 3.52, "HISS": 3.55, "r²SCAN": 1.67}, "level_above_valence_band_eV": {"HSE06": 1.11, "DD-r²SCAN": 1.63, "HISS": 1.67, "r²SCAN": 0.34}, "distance_between_the_minima_u½Å": {"HSE06": 3.35, "DD-r²SCAN": 3.49, "HISS": 3.76, "r²SCAN": 2.96}, "longest_move_of_an_atom_Å": {"HSE06": 0.27, "DD-r²SCAN": 0.3, "HISS": 0.34, "r²SCAN": 0.22}, "part_of_each_relaxation_energy_from_ions_beyond_the_cell_eV": 0.22, "states": [{"charge": 3, "net_spin_μB": 1, "structure_in_HSE06": "One O lies between the sites, with 1 N at 1.36 Å, 1 Si at 1.70 Å, 6 O at 2.51 to 3.19 Å and 2 In at 2.63 to 3.12 Å. One N lies 0.47 Å from a 4-fold site of O, with 1 O at 1.36 Å and 2 In at 2.12 to 2.41 Å. One Si lies 0.69 Å from a 6-fold site of In, with 4 O at 1.62 to 1.70 Å. A 4-fold site of O is empty, 1.40 Å from the O, 2.39 Å from the N and 2.83 Å from the Si.", "relaxation_is_a_rough_one_from_an_extended_curve_in": "r²SCAN", "relaxation_energy_eV": {"HSE06": 1.24, "DD-r²SCAN": 1.33, "HISS": 1.44, "r²SCAN": 1.0}, "phonon_energy_meV": {"HSE06": 28, "DD-r²SCAN": 28, "HISS": 27, "r²SCAN": 30}, "Huang_Rhys_factor": {"HSE06": 39.0, "DD-r²SCAN": 43.0, "HISS": 49.0, "r²SCAN": 30.0}}, {"charge": 2, "net_spin_μB": 0, "structure_in_HSE06": "One O lies between the sites, with 1 N at 1.51 Å, 1 Si at 1.65 Å, 4 In at 2.50 to 3.23 Å and 6 O at 2.53 to 3.19 Å. One N lies on a 4-fold site of O, with 1 O at 1.51 Å and 3 In at 2.10 to 2.25 Å. One Si lies 0.64 Å from a 6-fold site of In, with 4 O at 1.64 to 1.65 Å. A 4-fold site of O is empty, 1.43 Å from the O, 2.63 Å from the N and 2.77 Å from the Si. Only an atom's twelve nearest neighbours are counted, and others may be as near as the last.", "relaxation_energy_eV": {"HSE06": 1.39, "DD-r²SCAN": 1.47, "HISS": 1.59, "r²SCAN": 1.17}, "phonon_energy_meV": {"HSE06": 32, "DD-r²SCAN": 33, "HISS": 33, "r²SCAN": 32}, "Huang_Rhys_factor": {"HSE06": 39.0, "DD-r²SCAN": 42.0, "HISS": 45.0, "r²SCAN": 33.0}}], "electron_capture": {"reaction": "N_O–Si_In(+3) + e⁻ → N_O–Si_In(+2)", "centre": "attractive", "energy_released_eV": {"HSE06": 1.5, "DD-r²SCAN": 1.89, "HISS": 1.87, "r²SCAN": 1.33}, "barrier_rests_on_an_extended_curve_in": "HSE06, DD-r²SCAN and r²SCAN", "barrier_on_the_curves_eV": {"HSE06": 0.0, "DD-r²SCAN": 0.03, "HISS": 0.01, "r²SCAN": 0.01}, "Marcus's_barrier_eV": {"HSE06": 0.01, "DD-r²SCAN": 0.04, "HISS": 0.02, "r²SCAN": 0.01}, "emitted_light_eV": {"HSE06": 0.11, "DD-r²SCAN": 0.41, "HISS": 0.28, "r²SCAN": 0.16}, "absorbed_light_that_frees_the_carrier_eV": {"DD-r²SCAN": 3.22, "HISS": 3.31}, "direct_multiphonon_cross_section_at_300_K_cm²": {"HSE06": 1.4e-14, "DD-r²SCAN": 6.5e-15, "HISS": 1.2e-14, "r²SCAN": 1.1e-14}, "its_range_among_the_hybrids_in_decades": 0.3, "in_HSE06": {"coupling_eV_per_u½Å": 0.007, "coupling_taken_at": "N_O–Si_In(+2)", "Sommerfeld_factor_at_300_K": 22.0, "coefficient_at_300_K_cm³_per_s": 3.4e-07, "cross_section_cm²": {"150 K": 3.1e-14, "450 K": 8e-15}, "its_activation_energy_near_300_K_eV": -0.03}}, "hole_capture": {"reaction": "N_O–Si_In(+2) + h⁺ → N_O–Si_In(+3)", "centre": "repulsive", "energy_released_eV": {"HSE06": 1.11, "DD-r²SCAN": 1.63, "HISS": 1.67, "r²SCAN": 0.34}, "barrier_on_the_curves_eV": {"HSE06": 0.0, "DD-r²SCAN": 0.02, "HISS": 0.01}, "Marcus's_barrier_eV": {"HSE06": 0.01, "DD-r²SCAN": 0.01, "HISS": 0.0, "r²SCAN": 0.13}, "emitted_light_eV": {"DD-r²SCAN": 0.3, "HISS": 0.23}, "absorbed_light_that_frees_the_carrier_eV": {"HSE06": 2.49, "DD-r²SCAN": 3.11, "HISS": 3.26, "r²SCAN": 1.51}, "doubts_on_the_cross_section": "A point charge overstates the repulsion of so heavy or weakly screened a carrier.", "direct_multiphonon_cross_section_at_300_K_cm²": {"HSE06": "under 1e-24", "DD-r²SCAN": "under 1e-24", "HISS": "under 1e-24", "r²SCAN": "under 1e-24"}, "in_HSE06": {"coupling_eV_per_u½Å": 0.0056, "coupling_taken_at": "N_O–Si_In(+3)", "Sommerfeld_factor_at_300_K": 2.3e-10}}, "agreement_between_methods": {"the_level_lies": {"in the gap's lower half": "HSE06, DD-r²SCAN, HISS and r²SCAN"}, "the_lower_barrier_on_the_curves_is": {"neither, within 0.05 eV or both too high": "HSE06, DD-r²SCAN and HISS", "the electron's": "r²SCAN"}, "the_electron's_capture_is": {"inverted": "HSE06, DD-r²SCAN, HISS and r²SCAN"}, "the_hole's_capture_is": {"not inverted": "HSE06 and r²SCAN", "inverted": "DD-r²SCAN and HISS"}, "range_of_λ_among_the_hybrids_as_percent_of_its_mean": 14}, "atoms_in_HSE06": {"orbital_that_takes_the_carrier": "By Löwdin's projections at x = 0.5 and one k-point, which can make like atoms differ, it has 53% on N1 (mostly p), 20% on O1 (mostly p) and 6% on In5 (mostly p), and 2% on the half of the atoms that is furthest from the defect.", "bonds_and_near_distances_that_change_most_Å_from_+3_to_+2": ["In5–N1 2.664 → 2.253", "In4–N1 2.413 → 2.236", "O1–N1 1.357 → 1.509", "O1–In1 2.630 → 2.503", "In5–O4 2.437 → 2.531", "In5–O9 2.126 → 2.210"], "columns": "atom | place at x = 0, in Å from the defect's middle | move to x = 1, in Å | moments at x = 0 and 1, in μB | Bader charges likewise", "nearest_atoms": ["O1 | -0.05 -0.03 -0.09 | -0.06 0.02 0.04 | 0.23 0.00 | -0.96 -1.12", "N1 | -0.61 -0.69 0.96 | -0.10 0.07 0.24 | 0.59 0.00 | -0.49 -0.87", "Si1 | 0.98 1.17 0.53 | -0.03 -0.03 -0.04 | 0.02 0.00 | 3.28 3.29", "O2 | 1.85 1.84 -0.65 | -0.02 -0.03 -0.06 | 0.00 0.00 | -1.55 -1.54", "O3 | 1.97 0.17 1.38 | 0.03 0.01 -0.05 | 0.01 0.00 | -1.52 -1.52", "O4 | 0.04 2.06 1.53 | 0.05 0.07 -0.05 | 0.01 0.00 | -1.54 -1.54", "In1 | -1.98 -1.83 -0.19 | 0.07 0.07 0.09 | 0.02 0.00 | 1.90 1.91", "In2 | 0.86 -2.13 -2.44 | 0.00 0.01 0.02 | 0.00 0.00 | 1.93 1.92", "In3 | -1.88 1.06 -2.38 | 0.00 0.00 0.03 | 0.00 0.00 | 1.94 1.94", "In4 | 0.86 -1.30 2.77 | -0.08 -0.01 -0.07 | 0.03 0.00 | 1.96 1.93", "O5 | -0.41 -3.07 -1.01 | 0.01 0.02 0.03 | 0.00 0.00 | -1.29 -1.29", "In5 | -1.75 0.94 2.74 | 0.00 -0.12 -0.13 | 0.03 0.00 | 1.94 1.91", "O6 | -0.83 2.37 -1.13 | -0.04 0.07 -0.04 | 0.01 0.00 | -1.28 -1.28", "O7 | -3.01 -0.11 -0.98 | -0.01 0.01 0.01 | 0.00 0.00 | -1.29 -1.29", "O8 | -2.94 1.83 1.26 | -0.05 0.06 -0.03 | 0.02 0.00 | -1.28 -1.30", "O9 | -2.70 2.32 4.04 | 0.04 -0.05 -0.05 | 0.00 0.00 | -1.31 -1.30"]}, "curves_in_HSE06": {"columns": "x | Q in u½Å | the cell's energy in eV above its own minimum, of N_O–Si_In(+3) | of N_O–Si_In(+2). Brackets mark a point that the curve leaves out, as one charge's electrons are changing their state there or before it, and a dash one that wasn't obtained.", "points": ["-1.53 | -5.12 | 2.593 | –", "-1.12 | -3.77 | 1.403 | (3.437)", "-0.74 | -2.49 | 0.605 | (2.695)", "-0.36 | -1.22 | 0.144 | (1.939)", "0.00 | 0.00 | 0.000 | 1.164", "0.25 | 0.84 | 0.066 | 0.683", "0.50 | 1.68 | 0.262 | 0.316", "0.75 | 2.52 | 0.583 | 0.083", "1.00 | 3.35 | 1.021 | 0.000", "1.33 | 4.46 | (1.724) | 0.164", "1.62 | 5.43 | (2.311) | 0.633", "1.89 | 6.35 | – | 1.440", "2.15 | 7.23 | – | 2.650"]}, "host_crystal": {"primitive_cell_Å": ["5.0785 5.0785 5.0785", "5.0785 -5.0785 -5.0785", "-5.0785 5.0785 -5.0785"], "supercell_matrix": [[-1, 1, 0], [-1, -1, -2], [-1, -2, -1]], "nearest_image_Å": 14.4, "means_over_directions_in_r²SCAN": {"optical_permittivity": 4.31, "static_permittivity": 10.5, "mean_longitudinal_optical_phonon_meV": 70}, "masses_of_one_band_and_valley_in_HSE06": {"electron": {"density_of_states": 0.22, "harmonic_mean": 0.22}, "hole": {"density_of_states": 5.0, "harmonic_mean": 4.4}}}, "notes_on_the_results": {"notes_with_values_in_HSE06_unless_they_name_another_method": ["This N_O–Si_In(+3) lies 0.39 eV above the lowest that was found at that charge, and so is metastable. The level between the two charges' lowest states is at 1.49 eV from the valence band's edge."]}, "run_times": ["HSE06 relaxation and search for lower electronic states in our DFT code, 4 runs (160 atoms): 25 to 39 s each on one H100.", "HSE06 in our DFT code: both charges' relaxations, the points of both curves, and the searches for lower electronic states (160 atoms): 224 s on one H100.", "HSE06 relaxation of the perfect supercell, and band edges in the primitive cell, in our DFT code (160 atoms): 18 s on one H200.", "HSE06 electron–phonon couplings with the band edges in our DFT code (160 atoms): 222 s on one H100.", "DD-r²SCAN in our DFT code: both charges' relaxations, the points of both curves, and the searches for lower electronic states (160 atoms): 292 s on one H100.", "DD-r²SCAN relaxation of the perfect supercell, and band edges in the primitive cell, in our DFT code (160 atoms): 17 s on one H100.", "HISS in our DFT code: both charges' relaxations, the points of both curves, and the searches for lower electronic states (160 atoms): 325 s on one H100.", "HISS relaxation of the perfect supercell, and band edges in the primitive cell, in our DFT code (160 atoms): 38 s on one H200.", "r²SCAN in our DFT code: both charges' relaxations, the points of both curves, and the searches for lower electronic states (160 atoms): 1,137 s on 32 vCPUs (AMD EPYC 9755).", "r²SCAN relaxation of the perfect supercell, and band edges in the primitive cell, in our DFT code (160 atoms): 28 s on 32 vCPUs (AMD EPYC)."]}